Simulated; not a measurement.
{"formula": "PaTiI6", "space_group": "P-31m", "property": "a calculation that gave no result", "of": {"calculation": "the phonons' Boltzmann equation", "settings": {"functional": "r2SCAN+U", "temperature": 300, "grain": 100}}, "method": {"name": "the phonons' Boltzmann equation, for the crystal as relaxed in r²SCAN+U+rVV10 (U = 1.4 eV on Ti)", "program": "dft"}, "notes": ["The remaining notes are on the crystal's structure and ground state.", "Few compounds of Pa have been made, so a missing competing phase is likelier than usual.", "A partly filled 5f shell has several states in r²SCAN, and a calculation can end in one that is up to 0.1 eV per atom above the lowest, with another gap and another ranking of the magnetic orders.", "r²SCAN puts the filled 5f levels of protactinium too high and the empty ones too low, so the real gap may be much wider than r²SCAN's, as it was by 1.5 to 2 eV in our tests of three dioxides.", "With spin–orbit coupling a gap in r²SCAN+U+rVV10 is usually too narrow, so it needn't be nearer the real one than the gap without.", "r²SCAN+U+rVV10 can choose the wrong magnetic order, or give one to a crystal that really has none."], "caution": "The crystal's structure or ground state is in some doubt; see the notes after the results.", "structure": {"cell": {"a": 7.318, "c": 7.136}, "sites": [["Pa", "1a", 0, 0, 0], ["Ti", "1b", 0, 0, 0.5], ["I", "6k", 0.3265, 0, 0.2619]], "relaxed_in": "r²SCAN+U+rVV10 (U = 1.4 eV on Ti)", "starting_structure": "a calculated one from the Alexandria database"}, "ground_state": {"method": "r²SCAN+U+rVV10", "program": "dft", "energy_above_hull_meV_per_atom": 0, "magnetic_order": "antiferromagnetic"}, "notes_on_the_results": {"notes": ["The conductivity isn't settled, since in 1 of the first 2 pairs of displaced supercells the electrons settled with other magnetic moments than the crystal's at rest.", "The remaining notes are on the crystal's structure and ground state.", "The crystal's relaxation began in space group C2/m with 8 atoms in the primitive cell, and ended within 0.03 Å of the higher symmetry of space group P-31m.", "The ground state's moments on protactinium are the spins alone, without the orbital moments that spin–orbit coupling brings. The real moments on protactinium, and their order, may be quite different, or they may vanish."]}, "run_times": {"this_calculation": ["Drawing of randomly displaced supercells: 1 s on 4 vCPUs (AMD EPYC).", "r²SCAN+U+rVV10 single point, with its SCF unconverged, 3 runs (80 atoms, 6 k-points, spin-polarised): 30 to 66 min each on 32 vCPUs, summing to 2.7 h.", "r²SCAN+U+rVV10 single point, with its SCF unconverged, 2 runs (48 atoms, 4 k-points, spin-polarised): 23 to 26 min each on 16 vCPUs (Intel Xeon).", "r²SCAN+U+rVV10 single point, out of memory (80 atoms, 6 k-points, spin-polarised): 8 s on 32 vCPUs (AMD EPYC).", "r²SCAN+U+rVV10 single point, 3 runs (spin-polarised): from 18 min (48 atoms, 4 k-points) to 5.3 h (80 atoms, 6 k-points) on 32 vCPUs, summing to 6.1 h.", "Together these used 292 vCPU-hours."]}}